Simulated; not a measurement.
{"formula": "BeGeAsP", "space_group": "I2_12_12_1", "property": "phonon spectrum", "method": {"name": "harmonic phonons by finite displacements in r²SCAN", "program": "The DFT code for the forces and phonopy 4.13 for the dynamical matrices, with our own scripts for the force constants, their interpolation and the sums", "known_error": "In our tests of r²SCAN on insulators without moments, the highest optical frequency at Γ, without any longitudinal shift, was typically 1.3% from the measured one (91 crystals) and the entropy at 298 K 1.2% (62), with nine in ten within about 6 and 4%, but one soft polar mode was 30% too low. Those tests had phonopy's usual interpolation, and not this one, which hasn't been tested against measurement. It's least sure for the softest sound waves, which it can make too stiff or too soft, and so for the displacements, above all in layers, chains or molecules."}, "notes": ["The force constants are from frozen waves at 5 distinct wavevectors, on a superlattice that is at least 10 Å across.", "The LO–TO splitting is from Born charges and ε∞ found by perturbation theory with r²SCAN.", "The optical frequencies at Γ are without the shift of the longitudinal modes.", "The sums over the modes are given whether or not the crystal survives to each temperature, and leave out anharmonicity and thermal expansion.", "An instability between the calculated wavevectors could be missed, as could a weak one to a uniform strain.", "The Debye temperature is that of a Debye spectrum with the same mean frequency, and can lie far from the usual one, which rests on the sound waves.", "Wavevectors q are in the reciprocal axes of the conventional cell."], "structure": {"cell": {"a": 5.284, "b": 5.297, "c": 10.628}, "sites": [["Be", "4c", 0, 0.25, 0.1184], ["Ge", "4c", 0, 0.25, 0.6221], ["As", "4a", 0.2182, 0, 0.25], ["P", "4b", 0.25, 0.4777, 0]], "relaxed_in": "r²SCAN", "starting_structure": "a calculated one from the Open Quantum Materials Database"}, "values": {"has_imaginary_modes": false, "highest_frequency_cm-1": 581, "optical_frequencies_at_gamma_cm-1": [124, 127, 157, 160, 164, 220, 244, 248, 279, 285, 297, 331, 348, 365, 370, 498, 501, 545, 555, 563, 569], "highest_longitudinal_frequency_at_gamma_cm-1": 581, "frequencies_at_zone_boundary_cm-1": {"q = (1/2, 1/2, 0)": [84, 84, 94, 104, 108, 134, 152, 167, 220, 238, 267, 284, 289, 294, 347, 348, 368, 370, 515, 524, 537, 542, 569, 569], "q = (0, 0, 1)": [87, 93, 105, 117, 127, 127, 128, 165, 186, 210, 267, 283, 295, 298, 354, 354, 364, 370, 503, 531, 537, 550, 566, 579], "q = (0, 1/2, 1/2)": [94, 107, 123, 126, 126, 147, 164, 168, 224, 232, 236, 263, 288, 296, 310, 353, 370, 383, 505, 516, 535, 546, 547, 552], "q = (1/2, 0, 1/2)": [95, 107, 125, 127, 132, 134, 168, 169, 223, 226, 247, 254, 289, 298, 329, 330, 376, 380, 510, 521, 532, 540, 547, 555]}, "dispersion_cm-1": {"(ζ, 0, 0)": {"ζ = 0": [0, 0, 0, 124, 127, 157, 160, 164, 223, 244, 248, 281, 285, 297, 331, 348, 368, 370, 501, 501, 545, 563, 563, 569], "ζ = 1/4*": [60, 63, 85, 127, 138, 148, 152, 166, 225, 239, 247, 275, 287, 294, 328, 338, 372, 375, 505, 508, 541, 549, 560, 560], "ζ = 1/2*": [98, 102, 110, 120, 145, 153, 160, 164, 223, 235, 241, 251, 290, 300, 329, 329, 376, 379, 510, 521, 534, 536, 549, 555], "ζ = 3/4*": [98, 100, 110, 124, 132, 135, 143, 162, 207, 215, 259, 269, 285, 306, 340, 342, 374, 375, 506, 532, 534, 545, 555, 564], "ζ = 1": [87, 93, 105, 117, 127, 127, 128, 165, 186, 210, 267, 283, 295, 298, 354, 354, 364, 370, 503, 531, 537, 550, 566, 579]}, "(0, ζ, 0)": {"ζ = 0": [0, 0, 0, 124, 127, 158, 160, 164, 220, 244, 248, 279, 288, 297, 334, 348, 365, 370, 498, 502, 555, 556, 563, 569], "ζ = 1/4*": [60, 62, 85, 130, 135, 140, 158, 169, 225, 242, 243, 271, 289, 297, 319, 356, 361, 380, 500, 506, 548, 552, 555, 560], "ζ = 1/2*": [97, 101, 112, 121, 137, 157, 161, 168, 220, 231, 239, 263, 292, 294, 310, 354, 371, 383, 504, 516, 536, 546, 550, 550], "ζ = 3/4*": [96, 106, 111, 119, 126, 136, 143, 174, 198, 217, 254, 278, 293, 296, 329, 359, 369, 377, 505, 529, 536, 549, 552, 565], "ζ = 1": [87, 93, 105, 117, 127, 127, 128, 165, 186, 210, 267, 283, 295, 298, 354, 354, 364, 370, 503, 531, 537, 550, 566, 579]}, "(0, 0, ζ)": {"ζ = 0": [0, 0, 0, 124, 127, 157, 160, 168, 220, 244, 251, 279, 285, 297, 331, 348, 365, 373, 498, 501, 545, 555, 563, 581], "ζ = 1/4*": [31, 31, 47, 122, 125, 153, 156, 164, 214, 244, 253, 280, 287, 295, 335, 349, 365, 373, 498, 506, 544, 554, 563, 581], "ζ = 1/2*": [59, 59, 90, 118, 121, 144, 145, 155, 202, 239, 259, 282, 291, 294, 344, 351, 365, 372, 499, 515, 542, 552, 563, 580], "ζ = 3/4*": [79, 82, 111, 116, 120, 134, 134, 155, 190, 223, 264, 283, 294, 297, 352, 353, 365, 371, 502, 525, 540, 550, 565, 579], "ζ = 1": [87, 93, 105, 117, 127, 127, 128, 165, 186, 210, 267, 283, 295, 298, 354, 354, 364, 370, 503, 531, 537, 550, 566, 579]}}, "density_of_states": {"bin_width_cm-1": 40, "percent_of_modes": [0, 2, 13, 14, 4, 7, 9, 9, 8, 8, 0, 0, 6, 15, 3]}, "mean_frequency_cm-1": 300, "mean_frequency_by_element_cm-1": {"Be": 498, "Ge": 203, "As": 189, "P": 309}, "debye_temperature_of_the_mean_frequency_K": 575, "widest_gap_cm-1": 114, "branch_groups": [{"branches": 8, "range_cm-1": [0, 177], "kinetic_energy_percent": {"As": 45, "Ge": 40, "P": 12}}, {"branches": 10, "range_cm-1": [186, 383], "kinetic_energy_percent": {"P": 45, "Ge": 28, "As": 23}}, {"branches": 6, "range_cm-1": [497, 581], "kinetic_energy_percent": {"Be": 88}}], "zero_point_energy_meV_per_atom": 55.8, "vibrational_free_energy_meV_per_atom": {"50 K": 56, "100 K": 54, "200 K": 43, "298 K": 24, "600 K": -74, "1000 K": -259}, "vibrational_entropy_J_per_K_mol_atoms": {"50 K": 1.5, "100 K": 5.9, "200 K": 15.0, "298 K": 22.5, "600 K": 38.1, "1000 K": 50.4}, "isochoric_heat_capacity_J_per_K_mol_atoms": {"50 K": 3.6, "100 K": 9.4, "200 K": 17.0, "298 K": 20.5, "600 K": 23.6, "1000 K": 24.5}, "isochoric_specific_heat_at_298_K_J_per_g_K": 0.436, "mean_on_site_force_constant_N_per_m": {"Be": 138, "Ge": 217, "As": 197, "P": 198}, "rms_displacement_along_one_axis_at_298_K_Å": {"Be": 0.088, "Ge": 0.075, "As": 0.074, "P": 0.075}, "rms_displacement_along_one_axis_at_0_K_Å": {"Be": 0.066, "Ge": 0.039, "As": 0.039, "P": 0.047}, "rms_displacement_by_axis_at_298_K_Å": {"Be": {"a": 0.089, "b": 0.088, "c": 0.088}, "Ge": {"a": 0.075, "b": 0.075, "c": 0.074}, "As": {"a": 0.074, "b": 0.075, "c": 0.074}, "P": {"a": 0.075, "b": 0.075, "c": 0.075}}}, "ground_state": {"method": "r²SCAN", "program": "dft", "energy_above_hull_meV_per_atom": 8, "magnetic_order": "none"}, "notes_on_the_results": {"notes": ["For the interpolation, each force constant, apart from the dipoles' part, which is summed by Ewald's method, is shared among its pair's periodic images, with weights that fall as the seventh power of their distance, and the shares are then adjusted to meet Born and Huang's conditions of rotational invariance and zero stress. That leaves the modes at the superlattice's own wavevectors as they were calculated.", "The zone's boundary is listed only where a wave doubles the cell. The softest mode there has 64% of its kinetic energy on As and 34% on Ge.", "The dispersion's lines are in the reciprocal axes of the conventional cell, and run from Γ up to the wave that doubles the primitive cell. A point with * is interpolated, which is least sure for the lowest branches, and can make a real mode imaginary, or an imaginary one real. At ζ = 0 the longitudinal modes have their shift for that direction.", "The remaining notes are on the crystal's structure and ground state.", "At its size, the gap in r²SCAN is typically 20 to 40% too narrow, by our tests, and can be under half the real one."]}, "run_times": {"this_property": ["r²SCAN single point (8 atoms, 384 k-points): 28 s on 4 vCPUs (AMD EPYC).", "r²SCAN single point, 58 runs: from 15 s (8 atoms, 384 k-points) to 32 s (16 atoms, 192 k-points) on 16 vCPUs (AMD EPYC), summing to 21 min.", "r²SCAN DFPT permittivity and Born charges with their ground state (8 atoms, 144 k-points, 9×9×9 k-mesh for the density and further k-points of its own for the field's response): 38 s on 16 vCPUs (AMD EPYC).", "phonopy, phonon spectrum and thermal properties from given force constants (8 atoms): 3 s on 4 vCPUs (AMD EPYC).", "phonopy, phonon spectrum and thermal properties from given force constants (8 atoms): 20 s on 1 vCPU (Intel Xeon).", "phonopy, phonon density of states from given force constants (8 atoms): 9 s on 1 vCPU (Intel Xeon).", "phonopy, phonon dispersion from given force constants (8 atoms): 1 s on 1 vCPU (Intel Xeon).", "Together these used 5.9 vCPU-hours."]}}